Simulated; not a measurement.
{"formula": "Hf2ZrZn", "space_group": "P4mm", "property": "electric field gradients and quadrupole couplings", "method": {"name": "r²SCAN", "program": "dft", "known_error": "In our tests on 74 crystals, 83 quadrupole couplings of various elements lay typically 10% from the measured ones, and within 25% four times in five, though small ones can be far off."}, "notes": ["The gradients are for atoms at rest. Vzz is the tensor's principal value of largest size. A coupling is the size of eQVzz/h, for the isotope's tabulated quadrupole moment Q (Stone, IAEA, INDC(NDS)-0833, 2021). A site's number counts its element's sites in the structure's order.", "Spin–orbit coupling is left out, which can move the gradients at and beside Hf. In our tests it moved some heavy elements' by next to nothing, and Bi's in Bi₂Se₃ by over half."], "caution": "Some of these results are doubtful; see the notes after them.", "values": {"sites": {"Hf1": {"Vzz_1e21_V_per_m2": 4.0, "asymmetry": 0.0, "isotope": "177Hf", "quadrupole_coupling_size_MHz": 326, "highest_NQR_line_MHz": 69.8}, "Hf2": {"Vzz_1e21_V_per_m2": -1.84, "asymmetry": 0.0, "isotope": "177Hf", "quadrupole_coupling_size_MHz": 150, "highest_NQR_line_MHz": 32.1}, "Zr": {"Vzz_1e21_V_per_m2": -0.89, "asymmetry": 0.0, "isotope": "91Zr", "quadrupole_coupling_size_MHz": 3.8, "highest_NQR_line_MHz": 1.14}, "Zn": {"Vzz_1e21_V_per_m2": -1.83, "asymmetry": 0.0, "Vzz_axis": "along c", "isotope": "67Zn", "quadrupole_coupling_size_MHz": 5.41, "highest_NQR_line_MHz": 1.62}}}, "structure": {"cell": {"a": 3.193, "c": 8.044}, "sites": [["Hf", "1a", 0, 0, 0], ["Hf", "1b", 0.5, 0.5, 0.2655], ["Zr", "1a", 0, 0, 0.5448], ["Zn", "1b", 0.5, 0.5, 0.7765]], "relaxed_in": "r²SCAN", "starting_structure": "a calculated one from the Open Quantum Materials Database"}, "ground_state": {"method": "r²SCAN", "program": "dft", "energy_above_hull_meV_per_atom": 32, "magnetic_order": "none"}, "notes_on_the_results": {"notes": ["At Hf1, Hf2 and Zr, a coarser mesh of k-points may change the gradient by up to a quarter, or by 0.04 × 10²¹ V/m² where it is small."]}, "run_times": {"this_property": ["r²SCAN single point with electric field gradients (4 atoms, 12,168 k-points): 26 s on 16 vCPUs (AMD EPYC).", "r²SCAN single point with electric field gradients (4 atoms, 4,536 k-points): 61 s on 4 vCPUs (AMD EPYC).", "Together these used 11 vCPU-minutes."]}}